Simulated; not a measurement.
{"formula": "ZrVTe4", "space_group": "P2/m", "property": "relaxed structure and formation energy", "method": {"name": "r²SCAN+rVV10", "program": "dft", "known_error": "On layered crystals in our tests, it missed measured formation enthalpies by 0.08 eV per atom and volumes by 1.9% on average. Its competing phases and elements may have used any of our builds. Put on one zero, their energies agreed within 0.13 meV per atom in nine of ten, but about one magnetic run in fifty ended in another state."}, "notes": ["A learned potential took the relaxation's first steps, and DFT finished it. No distortion of lower symmetry was looked for, except any that an order of spins or orbitals brings, so the crystal may be unstable against one.", "The values with spin–orbit coupling rest on a further run, with no atom moved and the spins started along c. All the others leave it out.", "The hull is built from a list of measured and predicted phases of these elements, in the same method. Most of those were relaxed by a learned potential and then loosely by DFT, which in a few left the potential's cell as it was.", "In our tests the cohesive energies of 22 transition metals missed by 0.4 eV per atom on average, and a compound carries its elements' errors in proportion.", "The states at the Fermi level are averaged over about 0.1 eV.", "A label such as Te1 counts that element's sites, in the structure's order.", "The formation energy is relative to ω-Zr (lower in r²SCAN+rVV10 than its usual form), bcc V and trigonal Te.", "Our list of phases has no other structure of this formula, so none was compared.", "r²SCAN+rVV10 can give a metal moments that are too large, or that the real one lacks, and can choose the wrong order."], "values": {"formation_energy_eV_per_atom": -0.728, "energy_above_hull_meV_per_atom": 74, "cohesive_energy_eV_per_atom": 4.22, "band_gap_eV": 0.0, "states_at_fermi_level_per_eV_per_atom": 0.36, "unenhanced_sommerfeld_coefficient_mJ_per_K2_per_mol_of_atoms": 0.84, "density_g_per_cm3": 6.41, "volume_Å3_per_atom": 28.19, "magnetic_order": "ferromagnetic", "kind_of_order_is_decided_in_this_method": true, "net_moment_μB_per_formula_unit": 1.49, "formation_energy_with_spin_orbit_eV_per_atom": -0.729, "band_gap_with_spin_orbit_eV": 0.0, "states_at_fermi_level_with_spin_orbit_per_eV_per_atom": 0.36, "dimensions_of_bonding": 2, "is_polar": false, "nearest_neighbours_Å": {"V–Te": 2.75, "Zr–Te": 2.87}, "neighbours": {"Zr": "6 Te at 2.87 Å [ZrTe₆ octahedron, angles 83 to 97°]", "V": "6 Te (4 at 2.75 and 2 at 2.80 Å) [VTe₆ octahedron, angles 84 to 96°]", "Te1": "2 V at 2.75 Å and 1 Zr at 2.87 Å", "Te2": "1 V at 2.80 Å and 2 Zr at 2.87 Å"}, "shortest_distances_of_other_pairs_Å": {"Zr–Zr": 3.82, "V–V": 3.82, "Zr–V": 3.85}, "lowest_mixture_of_other_formulas": [{"formula": "VTe2", "space_group": "Pa-3", "share_of_atoms": 0.5, "formation_energy_eV_per_atom": -0.547, "structure_is_by_analogy": true}, {"formula": "ZrTe2", "space_group": "P-3m1", "share_of_atoms": 0.5, "formation_energy_eV_per_atom": -1.057, "structure_is_from": "the Materials Project"}], "energy_above_that_mixture_meV_per_atom": 74}, "structure": {"cell": {"a": 6.677, "b": 3.819, "c": 6.633, "beta": 90.16}, "sites": [["Zr", "1a", 0, 0, 0], ["V", "1e", 0.5, 0.5, 0], ["Te", "2m", 0.3467, 0, 0.7443], ["Te", "2n", 0.1777, 0.5, 0.2694]], "relaxed_in": "r²SCAN+rVV10", "before_relaxation": {"source": "a calculated one, made by putting other elements into a structure from the Materials Project or the Crystallography Open Database and relaxing it with the learned potential PET-OMat", "space_group": "P2/m", "cell": {"a": 6.606, "b": 3.817, "c": 6.878, "beta": 90.06}, "sites": [["Zr", "1a", 0, 0, 0], ["V", "1e", 0.5, 0.5, 0], ["Te", "2m", 0.3491, 0, 0.7507], ["Te", "2n", 0.1791, 0.5, 0.2638]]}}, "notes_on_the_results": {"notes": ["Through its 6 Te, Zr shares edges with 2 Zr and 4 V. Through its 6 Te, V shares edges with 4 Zr and 2 V.", "The strongest bonds, judged by their lengths, form layers, and the shortest contact between those is Te–Te at 3.84 Å."]}, "run_times": {"relaxation_and_ground_state": ["r²SCAN+rVV10 single point, 15 runs: from 6 s (6 atoms, 48 k-points, spin-polarised) to 1.7 min (24 atoms, 60 k-points, spin-polarised, light settings) on 4 vCPUs, summing to 11 min.", "r²SCAN+rVV10 relaxation (6 atoms, 216 k-points, spin-polarised, 8 steps): 60 s on 4 vCPUs (Intel Xeon Platinum 8375C).", "r²SCAN+rVV10 relaxation, 3 runs (spin-polarised): from 28 s (6 atoms, 512 k-points, 5 steps) to 62 s (24 atoms, 128 k-points, 4 steps) on 16 vCPUs (AMD EPYC), summing to 2.1 min.", "r²SCAN+rVV10 single point with band energies (6 atoms, 512 k-points, bands at 361 k-points, spin-polarised): 4 s on one H100 GPU.", "r²SCAN+rVV10 single point with density of states (6 atoms, 108 k-points, 864-point k-mesh for the density of states, spin-polarised): 4 s on one H100 GPU.", "r²SCAN+rVV10+SOC single point with density of states (6 atoms, 108 k-points, 864-point k-mesh for the density of states): 38 s on 16 vCPUs (Intel Xeon).", "Together these used 91 vCPU-minutes and 8 s of an H100."]}}